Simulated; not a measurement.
{"formula": "GdPt2InSi", "space_group": "P4/nmm", "property": "relaxed structure and formation energy", "method": {"name": "r²SCAN", "program": "our DFT code", "known_error": "On alloys and other crystals with few anions or none in our tests, it missed measured formation enthalpies by 0.05 eV per atom and volumes by 1.5% on average. Its competing phases and elements may have used any of our builds. Put on one zero, their energies agreed within 0.13 meV per atom in nine of ten, but about one magnetic run in fifty ended in another state."}, "notes": ["A learned potential took the relaxation's first steps, and DFT finished it. No distortion of lower symmetry was looked for, except any that an order of spins or orbitals brings, so the crystal may be unstable against one.", "The values with spin–orbit coupling rest on a further run, with no atom moved and the spins started along c. All the others leave it out. In our tests on six compounds, our DFT code and VASP differed by 0.01 eV per atom on average in the coupling's effect on the formation energy.", "The hull is built from a list of measured and predicted phases of these elements, in the same method. Most of those were relaxed by a learned potential and then loosely by DFT, which in a few left the potential's cell as it was.", "In our tests the cohesive energies of 22 transition metals missed by 0.4 eV per atom on average, and a compound carries its elements' errors in proportion.", "The states at the Fermi level are averaged over about 0.1 eV.", "A label such as Pt1 counts that element's sites, in the structure's order.", "Our list of phases has no other structure of this formula, so none was compared.", "r²SCAN can choose the wrong magnetic order in a metal."], "values": {"formation_energy_eV_per_atom": -1.048, "energy_above_hull_meV_per_atom": 0, "cohesive_energy_eV_per_atom": 5.54, "band_gap_eV": 0.0, "states_at_fermi_level_per_eV_per_atom": 0.56, "unenhanced_sommerfeld_coefficient_mJ_per_K2_per_mol_of_atoms": 1.33, "density_g_per_cm3": 11.89, "volume_Å3_per_atom": 19.28, "magnetic_order": "antiferromagnetic", "kind_of_order_is_decided_in_this_method": true, "net_moment_μB_per_formula_unit": 0.0, "formation_energy_with_spin_orbit_eV_per_atom": -1.033, "band_gap_with_spin_orbit_eV": 0.0, "states_at_fermi_level_with_spin_orbit_per_eV_per_atom": 0.56, "dimensions_of_bonding": 3, "is_polar": false, "nearest_neighbours_Å": {"Pt–Si": 2.31, "Pt–In": 2.8, "Gd–Pt": 3.16}, "neighbours": {"Gd": "8 Pt (4 at 3.16 and 4 at 3.30 Å), 4 Si at 3.23 Å and 4 In at 3.58 Å [1 more Si at 3.83 Å]", "Pt1": "4 Si at 2.46 Å, 4 Pt at 2.98 Å and 4 Gd at 3.30 Å", "Pt2": "1 Si at 2.31 Å, 4 In at 2.80 Å and 4 Gd at 3.16 Å", "In": "4 Pt at 2.80 Å, 4 In at 2.98 Å and 4 Gd at 3.58 Å [distorted cuboctahedron]", "Si": "5 Pt (1 at 2.31 and 4 at 2.46 Å) and 4 Gd at 3.23 Å [1 more Gd at 3.83 Å]"}, "shortest_distances_of_other_pairs_Å": {"Si–Si": 3.93}, "lowest_mixture_of_other_formulas": [{"formula": "Gd2Pt3Si2", "space_group": "Pbam", "share_of_atoms": 0.7, "formation_energy_eV_per_atom": -1.233, "structure_is_by_analogy": true}, {"formula": "PtIn2", "space_group": "Fm-3m", "share_of_atoms": 0.3, "formation_energy_eV_per_atom": -0.608, "structure_is_from": "the Materials Project"}], "energy_above_that_mixture_meV_per_atom": -3}, "structure": {"origin_choice": 2, "cell": {"a": 4.208, "c": 10.887}, "sites": [["Gd", "2c", 0.25, 0.25, 0.2338], ["Pt", "2a", 0.75, 0.25, 0], ["Pt", "2c", 0.25, 0.25, 0.6698], ["In", "2b", 0.75, 0.25, 0.5], ["Si", "2c", 0.25, 0.25, 0.8822]], "relaxed_in": "r²SCAN", "before_relaxation": {"source": "a calculated one from the Open Quantum Materials Database", "space_group": "P4/nmm", "origin_choice": 2, "cell": {"a": 4.25, "c": 10.852}, "sites": [["Gd", "2c", 0.25, 0.25, 0.2338], ["Pt", "2a", 0.75, 0.25, 0], ["Pt", "2c", 0.25, 0.25, 0.6689], ["In", "2b", 0.75, 0.25, 0.5], ["Si", "2c", 0.25, 0.25, 0.8826]]}}, "notes_on_the_results": {"notes": ["The formation energy is relative to ferromagnetic hcp Gd, fcc Pt, tetragonal In and diamond Si.", "The relaxed crystal is itself among the listed phases, one from OQMD."]}, "run_times": {"relaxation_and_ground_state": ["The learned potential PET-OMat, first guess at the structure, which DFT may not use (10 atoms): 8 s on 4 vCPUs (AMD EPYC).", "Our DFT code, r²SCAN single point, 4 runs (10 atoms, spin-polarised): from 9 s (50 k-points) to 43 s (432 k-points) on 4 vCPUs (Intel Xeon), summing to 1.8 min.", "Our DFT code, r²SCAN single point, 5 runs (20 atoms, spin-polarised): from 17 s (128 k-points, light settings) to 44 s (216 k-points) on 16 vCPUs (Intel Xeon), summing to 2.2 min.", "Our DFT code, r²SCAN relaxation, 3 runs (spin-polarised): from 22 s (10 atoms, 196 k-points, 6 steps) to 3.2 min (20 atoms, 216 k-points, 5 steps) on 16 vCPUs (Intel Xeon), summing to 4.0 min.", "Our DFT code, r²SCAN single point with band energies (20 atoms, 216 k-points, bands at 135 k-points, spin-polarised): 96 s on 16 vCPUs (Intel Xeon).", "Our DFT code, r²SCAN single point with density of states (20 atoms, 75 k-points, 600-point k-mesh for the density of states, spin-polarised): 57 s on 16 vCPUs (Intel Xeon).", "Our DFT code, r²SCAN+SOC single point with density of states (20 atoms, 75 k-points, 600-point k-mesh for the density of states): 8.1 min on 16 vCPUs (Intel Xeon).", "Together these used 4.6 vCPU-hours."]}}